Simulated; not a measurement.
{"formula": "Sb3Te2S", "space_group": "P-3m1", "property": "plasma frequency and Fermi velocity", "method": {"name": "r²SCAN+rVV10", "program": "The DFT code and BoltzTraP2 26.3.1", "known_error": "In our tests on 28 metals, its plasma frequencies missed the measured ones by 13% in the median and were mostly too high, most of all in the magnets Fe and FeSn, at 1.7 and 2.6 times the measured."}, "notes": ["The remaining notes are on the crystal's structure and ground state.", "The ground state's two gaps alone don't show whether spin–orbit coupling has inverted the bands."], "caution": "Some of these results are doubtful; see the notes after them.", "structure": {"cell": {"a": 4.177, "c": 24.051}, "sites": [["Sb", "2c", 0, 0, 0.1378], ["Sb", "2d", "1/3", "2/3", 0.2746], ["Sb", "2d", "1/3", "2/3", 0.5328], ["Te", "2c", 0, 0, 0.347], ["Te", "2d", "1/3", "2/3", 0.0657], ["S", "2d", "1/3", "2/3", 0.7936]], "relaxed_in": "r²SCAN+rVV10", "starting_structure": "a calculated one, made by putting other elements into a structure from the Materials Project or the Crystallography Open Database and relaxing it with the learned potential PET-OMat"}, "values": {"plasma_frequency_eV": null, "rms_fermi_velocity_1e5_m_per_s": null, "resistivity_times_mean_free_path_1e-16_ohm_m2": null}, "ground_state": {"method": "r²SCAN+rVV10", "program": "dft", "energy_above_hull_meV_per_atom": 10, "magnetic_order": "none"}, "notes_on_the_results": {"notes": ["BoltzTraP2 interpolated the bands from 10725 irreducible k-points. The sums over the Fermi surface are at 300 K, without spin–orbit coupling. The plasma frequency is Drude's, unscreened. All electrons are taken to have one mean free path λ, which isn't calculated. Correlations that make electrons heavier are left out. The figures below failed a check, so they are only a guide, and aren't given as values.", "The plasma frequency is 0.16 eV in the ab plane and 0.20 along c, with a root mean square of 0.17. The root-mean-square velocity is 3.98 × 10⁵ m/s.", "The resistivity times λ is 8000 × 10⁻¹⁶ Ω m² in the ab plane and 5300 along c, with a harmonic mean of 6900. A product of over 999 isn't given as a value, since it is only rough, and the k-mesh's noise can make it far too low.", "With under 0.02 states per eV and atom at the Fermi level the sums are unsure, since the k-meshes may miss or misjudge such small pockets of carriers. The valence and conduction bands overlap by next to nothing, if at all, so the number of carriers depends strongly on the temperature.", "These figures aren't settled: between the two densest k-meshes that were used, the lowest, the middle and the highest plasma frequency differ by 0.02, 0.02 and 0.03 eV, and their root mean square by 11%.", "A plasma frequency under 0.2 eV may be mostly the k-mesh's noise.", "The remaining notes are on the crystal's structure and ground state.", "The ground state's bands, in r²SCAN+rVV10, touch or overlap only slightly, and that functional can close a real gap."]}, "run_times": {"this_property": ["r²SCAN+rVV10 single point with band energies, 21 runs (12 atoms, 144 k-points): from 9 s (bands at 32 k-points) to 93 s (bands at 1,533 k-points) on 16 vCPUs, summing to 19 min.", "BoltzTraP2, band interpolation and Boltzmann transport, 5 runs (12 atoms, 6 bands): from 2 s (32 irreducible k-points) to 7 s (1,106 irreducible k-points) on 4 vCPUs (Intel Xeon), summing to 16 s.", "BoltzTraP2, band interpolation and Boltzmann transport, 2 runs (12 atoms, 6 bands): 73 s (3,712 irreducible k-points) and 11 min (10,725 irreducible k-points) on 32 vCPUs (AMD EPYC).", "Together these used 12 vCPU-hours."]}}